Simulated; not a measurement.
{"formula": "Y3RhO", "space_group": "Cmcm", "property": "magnetic ground state among collinear orders", "method": {"name": "r²SCAN", "program": "dft", "known_error": "On metals with no moment on V to Ni or in an f shell in our tests, it told rightly whether a magnet has a net moment or is an antiferromagnet in 4 of 7, gave moments to 7 of 18 that have no magnetic order, and made weak magnets' moments several times too large. Its competing phases and elements may have used any of our builds. Put on one zero, their energies agreed within 0.13 meV per atom in nine of ten, but about one magnetic run in fifty ended in another state."}, "notes": ["The moments are spins alone, and a site's is that within a sphere whose radius is about 0.4 of its atom's shortest bond.", "A label such as Y1 counts that element's sites, in the structure's order.", "The polarisation is averaged over about 0.1 eV."], "caution": "Some of these results are doubtful; see the notes after them.", "structure": {"cell": {"a": 3.664, "b": 12.139, "c": 9.134}, "sites": [["Y", "4c", 0, 0.0655, 0.25], ["Y", "8f", 0, 0.3666, 0.0657], ["Rh", "4c", 0, 0.7444, 0.25], ["O", "4a", 0, 0, 0]], "relaxed_in": "r²SCAN", "starting_structure": "a calculated one from the Alexandria database"}, "values": {"magnetic_order": "ferromagnetic", "kind_of_order_is_decided_in_this_method": false, "net_moment_μB_per_formula_unit": 0.28, "magnetisation_T": 0.032, "site_moments_μB": {"Y1": 0.03}, "spin_polarisation_at_fermi_level_percent": 12}, "ground_state": {"method": "r²SCAN", "program": "dft", "energy_above_hull_meV_per_atom": 82}, "notes_on_the_results": {"notes": ["The magnetic order is undecided, since a rougher run with opposed spins, which are slight within the atomic spheres, ended near or below parallel spins and wasn't followed up. The values are for the lowest of the other states. The pairs that O bridges at over 140° are Y–O–Y at 4.84 Å (180°) and 5.04 Å (180°). DFT often gives a metal weak moments that the real one lacks, so this one's may not be real.", "No state is clearly lower than this one, of those found from eight collinear starts. One rougher run, whose opposed spins are slight within the atomic spheres, ended 1.8 meV per Y or Rh atom below parallel spins, and isn't counted among the other states."]}}